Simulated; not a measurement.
{"formula": "YFe2", "space_group": "Fd-3m", "property": "relaxed structure and ground state", "method": {"name": "r²SCAN0", "program": "dft", "in_general": "The crystal is relaxed with density functional theory in a plane-wave PAW code, using r²SCAN0, a hybrid of r²SCAN with a quarter of exact exchange, with spin. DFT starts from a learned potential's guess (PET-MAD or PET-OMat) where that lies near the starting structure, and from the starting structure too where the guess goes far. A few collinear magnetic orders are tried wherever a moment survives, and the relaxation keeps the starting symmetry unless such an order lowers it. All this is at 0 K, for perfectly ordered crystals, without zero-point energy, spin–orbit coupling, a Hubbard U or long-range dispersion forces. Here r²SCAN relaxes each crystal first and searches its magnetic orders. r²SCAN0 then relaxes it again on a coarser k-mesh, and its energy is corrected to the usual mesh by the change that r²SCAN shows between the two. In HSE06, where we tested it, that leaves an error of about 2 meV per atom in an insulator, and up to 20 in a metal. Where both functionals give a crystal no moments and a gap of over 0.15 eV, and r²SCAN shows that the coarser mesh displaces its structure, that is corrected in the same way.", "caveats": ["In a magnetic alloy or element, r²SCAN0 has several states of the d orbitals, and one of lower symmetry may lie below this one. In our tests in HSE06 one did in four of eight such metals, by 0.04 to 0.21 eV per atom. Opposed spins can themselves lower the symmetry and reach such a state, so the difference between the two orders may be off by as much."]}, "notes": ["In a magnetic alloy or element, r²SCAN0 has several states of the d orbitals, and one of lower symmetry may lie below this one. In our tests in HSE06 one did in four of eight such metals, by 0.04 to 0.21 eV per atom. Opposed spins can themselves lower the symmetry and reach such a state, so the difference between the two orders may be off by as much.", "r²SCAN0 began from r²SCAN's result, and ran on a coarser k-mesh. Its energy is corrected to the usual mesh by the change that r²SCAN shows between the two, which in a metal leaves it uncertain by 5 to 20 meV per atom."], "structure": {"origin_choice": 2, "cell": {"a": 7.558}, "sites": [["Y", "8a", 0.125, 0.125, 0.125], ["Fe", "16d", 0.5, 0.5, 0.5]], "relaxed_in": "r²SCAN0", "starting_structure": "a calculated one from the Materials Project", "before_relaxation": {"space_group": "Fd-3m", "origin_choice": 2, "cell": {"a": 7.349}, "sites": [["Y", "8a", 0.125, 0.125, 0.125], ["Fe", "16d", 0.5, 0.5, 0.5]]}}, "values": {"volume_Å3_per_atom": 17.99, "density_g_per_cm3": 6.17, "formation_energy_eV_per_atom": 0.113, "band_gap_eV": 0.0, "magnetic_order": "ferrimagnetic", "net_spin_moment_μB_per_formula_unit": 3.88, "largest_atomic_spin_moment_μB": 3.12}, "notes_on_the_results": {"notes": ["Relaxed YFe₂: space group Fd-3m, 6 atoms in the primitive cell, 17.99 Å³ per atom, 6.17 g/cm³", "Neighbours: Y has 12 Fe at 3.13 Å and 4 Y at 3.27 Å. Fe has 6 Fe at 2.67 Å and 6 Y at 3.13 Å [icosahedron].", "Formation energy: 0.113 eV per atom, from hcp Y (space group P6_3/mmc, antiferromagnetic in the lowest state that our search found in r²SCAN0, unlike the real metal) and ferromagnetic bcc Fe (space group Im-3m).", "Magnetism: undecided, since r²SCAN0 can't rank its best parallel and opposed orders. The results here are for the one that is ferrimagnetic, with a net moment of 3.88 μB per formula unit (μ₀M = 0.839 T). The moments within atomic spheres, whose radii are about 0.4 of each atom's shortest bond and so grow with it, are Y −0.79, Fe 3.12 μB. r²SCAN searched the magnetic orders from seven collinear starts, and its best whose large Fe spins aren't parallel was then relaxed in r²SCAN0 too. In r²SCAN0 that lies 14.1 meV per Fe above the ferrimagnet that is given here, give or take 30 on these k-meshes, which is too little to rank them. The order that can't be ranked against this one has a net moment. In r²SCAN itself, the best order whose large Fe spins aren't parallel lies 81 meV per Fe above the state whose large Fe spins are parallel.", "r²SCAN had relaxed the crystal to 16.62 Å³ per atom.", "Band gap (r²SCAN0): none, so it is a metal."]}, "run_times": {"this_calculation": ["r²SCAN single point, 2 runs (6 atoms, spin-polarised): 6 s (7×7×7 k-mesh, light settings) and 7 s (5×5×5 k-mesh) on 4 vCPUs.", "r²SCAN relaxation, 2 runs (spin-polarised): 8 s (6 atoms, 432 k-points, 6 steps) and 39 s (12 atoms, 196 k-points, 7 steps) on 4 vCPUs (AMD EPYC 9R45).", "r²SCAN relaxation (12 atoms, 245 k-points, spin-polarised, 6 steps): 30 s on 16 vCPUs (Intel Xeon).", "r²SCAN single point, 13 runs: from 4 s (6 atoms, 7×7×7 k-mesh, light settings) to 64 s (12 atoms, 500 k-points, spin-polarised) on 4 vCPUs, summing to 3.4 min.", "r²SCAN single point (12 atoms, 500 k-points, spin-polarised): 19 s on 16 vCPUs (AMD EPYC).", "r²SCAN0 single point, 4 runs (spin-polarised): from 1.8 min (6 atoms, 128 k-points) to 24 min (12 atoms, 64 k-points) on 16 vCPUs, summing to 45 min.", "r²SCAN0 relaxation, 2 runs (spin-polarised): 3.6 min (6 atoms, 128 k-points, 5 steps) and 41 min (12 atoms, 64 k-points, 9 steps) on 16 vCPUs (AMD EPYC).", "Together these used 24 vCPU-hours."]}}